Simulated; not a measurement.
{"formula": "Se2F", "space_group": "P1", "property": "orbital make-up of the electronic states", "method": {"name": "r²SCAN+rVV10, with Löwdin's projections of the states", "program": "our DFT code", "known_error": "In our tests on 61 crystals, our DFT code and VASP agreed within 0.05 eV on a centre and 1 point on a share nine times in ten, but another choice of orbitals often changes a share by 10 to 60% of itself, and typically moves a centre by 0.1 eV, or by 0.3 for an early metal's d and 0.7 for a metal's p."}, "notes": ["Our DFT code projects the states on free atoms' orbitals, made orthogonal by Löwdin's method, and our own script averages over energy, so counts and shares are approximate.", "A shell's centre is the mean energy of the middle 80% of its filled states, over all its element's atoms, and its marks are the means around their 10% and 90% points. Its count includes its share of the bonds, so a formally empty shell has one too.", "What a shell has below the lowest energy that is counted, as in the 2s bands of N, O and F, is left out, so its count can be short.", "Energies are from the valence-band top, and states are counted down to −12 eV. A shell may have gaps between its marks, so its centre is a mean and needn't be a level. Weight in a distant band can pull a mark far out, and the centre too.", "The shares of the highest filled and the lowest empty state are means over any states that are degenerate with them. Those within 0.3 eV can differ, since a flatter band nearby can outweigh that state.", "The rest of the states lies in shells that aren't named, such as most elements' outer s, or in no orbital, as between the atoms.", "These states are calculated without spin–orbit coupling, which would split Se 4p.", "The remaining notes are on the crystal's structure and ground state.", "The gap in r²SCAN+rVV10 is typically 20 to 30% too narrow, by our tests."], "caution": "The crystal's structure or ground state is in some doubt; see the notes after the results.", "values": {"filled_shells": {"Se 4p": {"electrons_per_atom": 3.5, "centre_eV": -3.63, "lower_mark_eV": -6.7, "upper_mark_eV": -1.0}, "F 2p": {"electrons_per_atom": 5.5, "centre_eV": -4.68, "lower_mark_eV": -7.2, "upper_mark_eV": -3.0}}, "shares_within_0.3_eV_of_the_valence_band_top_percent": {"Se 4p": 93, "F 2p": 3, "the rest": 4}, "shares_within_0.3_eV_of_the_conduction_band_bottom_percent": {"Se 4p": 85, "F 2p": 4, "the rest": 11}, "shares_of_the_highest_filled_state_percent": {"Se 4p": 94, "F 2p": 2, "the rest": 4}, "shares_of_the_lowest_empty_state_percent": {"Se 4p": 79, "F 2p": 6, "the rest": 15}}, "structure": {"cell": {"a": 4.724, "b": 5.588, "c": 6.202, "alpha": 113.95, "beta": 93.83, "gamma": 113.12}, "sites": [["Se", "1a", 0, 0, 0], ["Se", "1a", 0.1832, 0.7511, 0.6529], ["Se", "1a", 0.4754, 0.425, 0.17], ["Se", "1a", 0.7192, 0.2898, 0.4247], ["F", "1a", 0.2853, 0.5592, 0.8175], ["F", "1a", 1.0333, 0.8986, 0.4697]], "relaxed_in": "r²SCAN+rVV10", "starting_structure": "a calculated one from the Alexandria database"}, "ground_state": {"method": "r²SCAN+rVV10", "program": "our DFT code", "energy_above_hull_meV_per_atom": 96, "magnetic_order": "none"}, "notes_on_the_results": {"notes": ["The remaining notes are on the crystal's structure and ground state.", "The crystal's relaxation moved far from the starting structure."]}, "run_times": {"this_property": ["Our DFT code, r²SCAN+rVV10 single point with density of states (6 atoms, 180 k-points, 1,560-point k-mesh for the density of states): 42 s on 16 vCPUs (AMD EPYC)."]}}